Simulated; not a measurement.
{"formula": "PtSb2", "space_group": "Pa-3", "property": "sound speeds, the Debye temperature, and rough estimates of the thermal conductivity", "method": {"name": "Christoffel's equation for sound, starting from the crystal as relaxed in r²SCAN+rVV10", "program": "dft", "run_in": "r²SCAN+rVV10", "by_quantity": ["Debye temperature, longitudinal speed of sound, transverse speed of sound: r²SCAN+rVV10, from the elastic constants"], "in_general": "The elastic constants, from strained cells in the ground state's own method, give the speeds and the Debye temperature. Cahill's model gives the conductivity of a glass, and Slack's formula a rough one for the crystal, with no scattering calculated and the anharmonicity guessed from Poisson's ratio. In our test on 51 measured crystals, with r²SCAN's elastic constants, Slack's was typically off by a factor of 2.6, either way. The ground state's own program gives the stresses. Our own scripts fit the elastic constants to them, and apply the published formulas."}, "structure": {"cell": {"a": 6.478}, "sites": [["Pt", "4a", 0, 0, 0], ["Sb", "8c", 0.3753, 0.3753, 0.3753]], "relaxed_in": "r²SCAN+rVV10", "starting_structure": "a measured one from the Crystallography Open Database"}, "values": {"longitudinal_sound_speed_of_a_polycrystal_in_km/s": 4.53, "shear_sound_speed_of_a_polycrystal_in_km/s": 2.6, "Debye_mean_of_the_sound_speeds_in_km/s": 2.87, "highest_sound_speed_in_any_direction_in_km/s": 4.87, "lowest_sound_speed_in_any_direction_in_km/s": 2.35, "acoustic_impedance_of_a_polycrystal_in_MRayl": 48.5, "Debye_temperature_from_the_elastic_constants_in_K": 302, "least_lattice_thermal_conductivity_at_300_K_by_Cahill's_model_in_W/(m_K)": 0.63, "lattice_thermal_conductivity_at_300_K_by_Slack's_formula_in_W/(m_K)": null}, "notes_on_the_results": {"notes": ["Sound, from the elastic constants by the DFT code's r²SCAN+rVV10: in a polycrystal 4.53 km/s lengthwise and 2.60 in shear, from a bulk modulus of 123 GPa, a shear modulus of 72.6 GPa and a density of 10.71 g/cm³. Its acoustic impedance is 48.5 MRayl.", "The three waves' speeds in km/s are 4.87, 2.35 and 2.35 along a. Over all directions they range from 2.35 to 4.87.", "Debye temperature: 302 K, from a mean speed of 2.87 km/s, which is over the single crystal's directions and weights the slowest waves most.", "Cahill's model gives 0.63 W/(m K) at 300 K for the conductivity that its lattice would have as a glass, which is roughly the least that it could have.", "In r²SCAN+rVV10 it is a metal, whose electrons carry and scatter heat, so Slack's estimate is left out."]}, "run_times": {"this_calculation": ["r²SCAN+rVV10 relaxation in a fixed cell for the elastic constants, 2 runs (12 atoms, 11×11×11 k-mesh, 4 steps): 4.8 to 5.8 min each on 16 vCPUs (Intel Xeon)."]}}